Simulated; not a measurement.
{"material": "amorphous Zn₅₁In₃₃Mg₁₆ oxide", "family": "amorphous oxide semiconductors", "design": {"base": "Zn", "second": "Mg", "second_percent": 16, "third": "In", "third_percent": 33, "fourth": null, "fourth_percent": 0}, "nominal_atomic_percent": {"In": 15.24, "Mg": 7.39, "O": 53.81, "Zn": 23.56}, "method": "One cell of this glass, which learned potentials quenched from the melt and DFT then relaxed. One cell's values scatter about the glass's. Springs kept the hot anions from pairing. So fast a quench leaves more disorder than a real glass has, and the composition may really crystallise or unmix. VASP then calculated the cells in r²SCAN+rVV10 at one k-point, without spin. A cell counts as relaxed if no force is over 0.15 eV/Å. A learned potential proposes how the ions follow a strain or a field, and directions in which it slides are pinned. That can leave one cell's modulus a fifth too high. The moduli are Voigt's averages, an upper bound. Neighbours are counted within 1.32 times the cation's usual distance to its three nearest anions, and their means are over the cations. The mean bond length averages each kind of bond's median. The formation energy is from the elements' crystals and molecules, whose runs had their own cutoff and k-meshes, with no correction. The electrons' responses are plain r²SCAN's. The spectrum is of independent electrons on a finer mesh, with the empty bands raised by HSE06's shift. Tauc's line is fitted where α is 30,000 to 200,000 per cm, and no gap is given where it ends well below the cells' lowest transitions. The index is at 633 nm, from ε∞ in a finite field, with that spectrum's dispersion.", "check_against_measurements": {"summary": "Against measurements on dense films and bulk glasses of oxides and oxynitrides, this method's mean error, and its root-mean-square error in a change, were: density 1% low and 5% (45 cases); Young's modulus 18% low and 21% (29 cases); index 1% high and 3% (34 cases); dielectric constant κ 3% low and 37% (76 cases); Tauc gap 13% low and 23% (31 cases, and 1 with no value). Over amorphous materials of all sorts, they were 1% high and 2% for 50 bond lengths, and 1% high and 13% for 53 coordination numbers. No formation energy or thermal conductivity was compared.", "properties": {"density": {"bar": "met", "least_change_taken_as_resolved": "12%"}, "Young's modulus": {"bar": "missed, with an error in a change of 21% (23% among films), against a bar of 11% and 64% for predicting no change", "least_change_taken_as_resolved": "26%"}, "refractive index": {"bar": "missed, with an error in a change of 4.1% among films, against a bar of 3.5% and 19% for predicting no change", "least_change_taken_as_resolved": "7%"}, "dielectric constant κ": {"bar": "missed, with an error in a change of 37% (45% among films), against a bar of 15% and 90% for predicting no change", "least_change_taken_as_resolved": "57%"}, "mean bond length": {"bar": "missed, with an error in a change of 2.7% among films, against a bar of 2% and 22% for predicting no change", "least_change_taken_as_resolved": "4%"}, "mean coordination number": {"bar": "missed, with an error in a change of 13% (15% among films), against a bar of 10% and 69% for predicting no change", "least_change_taken_as_resolved": "17%"}}}, "atoms_in_the_cell": {"In": 16, "Mg": 7, "O": 55, "Zn": 24}, "density_g_per_cm3": 5.723, "youngs_modulus_gpa": 111.063, "mean_coordination": 4.66, "mean_bond_length_angstrom": 2.052, "formation_energy_ev_per_atom": -1.809, "bulk_modulus_gpa": 109.819, "shear_modulus_gpa": 41.708, "failures": [], "structure_from_the_learned_potential": {"cubic_cell_side_angstrom": 10.928, "positions_angstrom": {"In": [[6.661, 9.294, 2.172], [7.06, 10.312, 5.698], [1.908, 5.868, 9.937], [3.697, 5.661, 1.723], [4.856, 6.613, 7.719], [3.919, 0.819, 1.697], [10.422, 6.305, 3.495], [7.998, 4.461, 8.457], [1.076, 3.084, 1.349], [5.005, 7.714, 4.887], [9.912, 7.209, 8.998], [3.18, 2.807, 4.55], [2.425, 5.913, 4.739], [9.162, 0.864, 3.08], [6.522, 1.384, 10.199], [7.896, 7.093, 5.83]], "Mg": [[1.629, 0.864, 7.322], [9.179, 2.205, 0.316], [0.294, 3.281, 4.331], [6.836, 8.833, 9.288], [6.77, 3.679, 1.152], [10.784, 5.24, 6.768], [9.34, 9.845, 0.093]], "O": [[1.898, 2.636, 8.289], [2.392, 1.515, 0.423], [0.415, 9.562, 10.813], [0.544, 6.654, 5.308], [0.127, 6.602, 10.823], [4.488, 1.47, 3.629], [8.846, 8.834, 5.132], [8.654, 5.714, 4.358], [5.622, 1.899, 1.117], [3.475, 7.167, 3.278], [8.55, 0.586, 10.373], [6.525, 3.933, 3.566], [4.609, 9.57, 4.185], [3.458, 5.248, 8.654], [4.738, 9.79, 1.349], [4.32, 3.427, 6.201], [6.18, 10.632, 9.172], [3.37, 4.585, 3.497], [6.41, 8.505, 6.531], [8.124, 2.389, 2.029], [7.172, 0.178, 3.736], [9.057, 6.22, 7.271], [10.575, 1.295, 1.508], [8.092, 5.231, 1.538], [10.759, 4.418, 2.739], [8.634, 5.868, 9.922], [4.819, 8.33, 8.898], [2.361, 0.946, 5.534], [6.556, 8.119, 0.249], [10.565, 10.696, 4.258], [0.818, 6.431, 8.148], [6.551, 7.621, 3.428], [2.935, 7.333, 0.385], [9.835, 3.596, 7.576], [8.658, 0.354, 6.712], [1.574, 2.293, 3.271], [9.466, 2.508, 4.565], [4.863, 2.461, 9.178], [5.386, 5.071, 0.647], [10.601, 3.491, 10.697], [5.338, 0.372, 6.594], [0.701, 9.441, 7.178], [7.591, 3.209, 10.235], [8.855, 8.982, 9.234], [5.926, 6.038, 5.876], [8.709, 9.757, 1.939], [6.208, 5.564, 8.907], [2.24, 10.46, 2.403], [1.459, 4.158, 5.717], [10.906, 0.761, 8.516], [2.391, 4.516, 0.543], [3.314, 7.159, 6.241], [0.204, 7.961, 2.604], [2.818, 10.86, 8.657], [7.102, 3.209, 6.871]], "Zn": [[4.909, 4.324, 9.778], [9.748, 5.165, 0.444], [3.395, 8.988, 2.718], [4.576, 10.222, 8.2], [1.384, 0.41, 3.908], [5.458, 2.178, 7.314], [9.795, 9.062, 3.423], [6.963, 6.238, 10.892], [1.474, 7.769, 6.796], [10.148, 10.018, 6.093], [1.029, 10.05, 9.058], [3.075, 1.726, 9.557], [9.06, 0.071, 8.586], [8.822, 2.328, 6.387], [6.05, 4.154, 5.429], [7.067, 5.865, 3.04], [4.555, 8.388, 10.836], [1.046, 0.117, 0.944], [1.077, 7.999, 0.906], [4.089, 0.154, 5.139], [2.779, 3.98, 7.309], [6.338, 1.908, 3.107], [0.038, 2.71, 8.909], [8.639, 3.844, 3.327]]}}, "structure_relaxed_by_dft": {"cubic_cell_side_angstrom": 10.894, "positions_angstrom": {"In": [[6.652, 9.287, 2.159], [7.006, 10.255, 5.672], [1.894, 5.802, 9.91], [3.714, 5.651, 1.71], [4.864, 6.631, 7.698], [3.903, 0.827, 1.716], [10.383, 6.279, 3.425], [8.002, 4.486, 8.407], [1.086, 3.079, 1.357], [4.967, 7.671, 4.86], [9.951, 7.293, 8.832], [3.177, 2.799, 4.547], [2.402, 5.87, 4.694], [9.14, 0.848, 3.091], [6.532, 1.41, 10.183], [7.849, 7.043, 5.781]], "Mg": [[1.672, 1.086, 7.314], [9.163, 2.238, 0.341], [0.306, 3.228, 4.317], [6.789, 8.821, 9.279], [6.764, 3.696, 1.163], [10.73, 5.159, 6.714], [9.302, 9.807, 0.089]], "O": [[1.912, 2.736, 8.362], [2.388, 1.507, 0.428], [0.402, 9.573, 10.752], [0.527, 6.576, 5.257], [0.151, 6.653, 10.738], [4.485, 1.46, 3.641], [8.774, 8.794, 5.103], [8.628, 5.683, 4.307], [5.598, 1.916, 1.119], [3.463, 7.137, 3.268], [8.569, 0.621, 10.342], [6.496, 3.944, 3.513], [4.579, 9.536, 4.196], [3.502, 5.274, 8.663], [4.728, 9.78, 1.359], [4.3, 3.415, 6.197], [6.129, 10.618, 9.199], [3.388, 4.556, 3.473], [6.355, 8.454, 6.526], [8.101, 2.388, 2.032], [7.148, 0.175, 3.723], [9.042, 6.186, 7.19], [10.547, 1.315, 1.538], [8.12, 5.239, 1.5], [10.764, 4.38, 2.751], [8.663, 5.939, 9.815], [4.779, 8.335, 8.879], [2.335, 0.937, 5.531], [6.534, 8.105, 0.269], [10.533, 10.638, 4.34], [0.837, 6.192, 8.105], [6.529, 7.612, 3.414], [2.932, 7.306, 0.39], [9.79, 3.55, 7.542], [8.584, 0.316, 6.693], [1.602, 2.258, 3.257], [9.444, 2.478, 4.556], [4.877, 2.468, 9.159], [5.409, 5.088, 0.648], [10.587, 3.498, 10.665], [5.326, 0.368, 6.59], [0.285, 8.936, 7.471], [7.587, 3.242, 10.209], [8.769, 8.984, 9.221], [5.884, 6.004, 5.839], [8.704, 9.741, 1.939], [6.228, 5.582, 8.864], [2.225, 10.415, 2.397], [1.468, 4.09, 5.701], [10.875, 0.754, 8.308], [2.398, 4.498, 0.564], [3.277, 7.111, 6.223], [0.232, 7.952, 2.601], [2.766, 10.862, 8.554], [7.084, 3.209, 6.839]], "Zn": [[4.941, 4.334, 9.744], [9.747, 5.219, 0.359], [3.381, 8.952, 2.706], [4.547, 10.207, 8.179], [1.366, 0.382, 3.903], [5.455, 2.178, 7.295], [9.778, 9.028, 3.434], [7.001, 6.249, 10.824], [1.466, 7.607, 6.817], [10.086, 9.909, 6.158], [1.008, 10.047, 8.975], [3.11, 1.746, 9.559], [9.012, 0.052, 8.557], [8.784, 2.273, 6.374], [6.026, 4.127, 5.387], [7.047, 5.87, 2.976], [4.53, 8.372, 10.821], [1.032, 0.122, 0.945], [1.089, 8.017, 0.881], [4.063, 0.149, 5.153], [2.782, 4.058, 7.31], [6.319, 1.91, 3.094], [0.022, 2.708, 8.889], [8.615, 3.834, 3.333]]}}, "run_times": ["melt and quench on the learned potential PET-MAD-S 1.6 (with VASP's single points, to correct its pressure), 6 runs (97 to 104 atoms): 2,052 to 4,378 s each on 16 vCPUs (AMD EPYC, Intel Xeon).", "r²SCAN+rVV10 relaxation in VASP, 6 runs (97 to 104 atoms): 687 to 3,863 s each on 16 vCPUs (AMD EPYC).", "r²SCAN response to a field in VASP, 4 runs (97 to 104 atoms): 1,454 to 2,510 s each on 16 vCPUs (AMD EPYC, Intel Xeon).", "r²SCAN+rVV10 force constants in VASP, 4 runs (97 to 104 atoms): 1,310 to 1,430 s each on 16 vCPUs (AMD EPYC, Intel Xeon).", "r²SCAN+rVV10 elastic constants in VASP, 6 runs (97 to 104 atoms): 2,277 to 2,751 s each on 16 vCPUs (AMD EPYC, Intel Xeon).", "HSE06 levels in VASP, 4 runs (97 to 104 atoms): 209 to 596 s each on 16 vCPUs (AMD EPYC, Intel Xeon).", "r²SCAN optical spectrum in VASP, 4 runs (97 to 104 atoms): 1,601 to 2,584 s each on 16 vCPUs (AMD EPYC, Intel Xeon)."]}